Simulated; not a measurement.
{"formula": "YScPt2", "space_group": "P4/mmm", "property": "Bader charges", "method": {"name": "r²SCAN, with Bader's analysis of the density", "program": "our DFT code", "known_error": "In our tests on over 100 crystals, our DFT code's and VASP's mean charges of an element differed by 0.01 e in the median, and by about 0.3 e at most, in perchlorates, where our DFT code's match a calculation with all the electrons."}, "notes": ["A Bader charge is not an oxidation state: in a salt it's usually smaller, and in an alloy it also counts how the atoms share the space.", "Our own script averages the atoms' charges, and gives any maximum of the density on a bond between two like atoms of a non-metal or metalloid to those atoms.", "Electrons between the atoms, as in an electride, count as an atom's unless the density has a maximum there.", "The values leave out spin–orbit coupling."], "values": {"mean_charges_e": {"Y": 1.74, "Sc": 1.68, "Pt": -1.71}, "mean_basin_volumes_Å3": {"Y": 14.3, "Sc": 10.2, "Pt": 26.5}}, "structure": {"cell": {"a": 3.371, "c": 6.823}, "sites": [["Y", "1a", 0, 0, 0], ["Sc", "1b", 0, 0, 0.5], ["Pt", "2h", 0.5, 0.5, 0.2737]], "relaxed_in": "r²SCAN", "starting_structure": "a calculated one from the Alexandria database"}, "ground_state": {"method": "r²SCAN", "program": "our DFT code", "energy_above_hull_meV_per_atom": 64, "magnetic_order": "none"}, "notes_on_the_results": {"notes": ["The remaining notes are on the crystal's structure and ground state.", "The crystal lies 64 meV per atom above another structure of this formula, one from our own calculations in space group Cmcm."]}, "run_times": {"this_property": ["Our DFT code, r²SCAN single point with Bader charges (4 atoms, 2,700 k-points): 22 s on 4 vCPUs (Intel Xeon)."]}}